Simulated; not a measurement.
{"formula": "SrRhZn3", "space_group": "P4/nmm", "property": "Bader charges", "method": {"name": "r²SCAN, with Bader's analysis of the density", "program": "our DFT code", "known_error": "In our tests on over 100 crystals, our DFT code's and VASP's mean charges of an element differed by 0.01 e in the median, and by about 0.3 e at most, in perchlorates, where our DFT code's match a calculation with all the electrons."}, "notes": ["Sites are numbered by element in the order of the structure's list, and are given only where an element's atoms differ by 0.05 e or more.", "A Bader charge is not an oxidation state: in a salt it's usually smaller, and in an alloy it also counts how the atoms share the space.", "Our own script averages the atoms' charges, and gives any maximum of the density on a bond between two like atoms of a non-metal or metalloid to those atoms.", "Electrons between the atoms, as in an electride, count as an atom's unless the density has a maximum there."], "values": {"mean_charges_e": {"Sr": 1.39, "Rh": -1.17, "Zn": -0.07}, "charges_of_unlike_sites_e": {"Zn1": -0.13, "Zn2": -0.04}, "mean_basin_volumes_Å3": {"Sr": 19.8, "Rh": 24.6, "Zn": 19.5}}, "structure": {"origin_choice": 2, "cell": {"a": 6.386, "c": 5.05}, "sites": [["Sr", "2a", 0.75, 0.25, 0], ["Rh", "2c", 0.25, 0.25, 0.3121], ["Zn", "2c", 0.25, 0.25, 0.8219], ["Zn", "4e", 0, 0, 0.5]], "relaxed_in": "r²SCAN", "starting_structure": "a calculated one from the Open Quantum Materials Database"}, "ground_state": {"method": "r²SCAN", "program": "our DFT code", "energy_above_hull_meV_per_atom": 4, "magnetic_order": "none"}, "run_times": {"this_property": ["Our DFT code, r²SCAN single point with Bader charges (10 atoms, 432 k-points): 32 s on 4 vCPUs (AMD EPYC)."]}}